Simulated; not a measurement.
{"formula": "ZrGeSe3S", "space_group": "Cmc2_1", "property": "Seebeck coefficient against doping and temperature", "of": {"carriers": "electrons"}, "method": {"name": "Boltzmann equation at a constant relaxation time, on HSE06's bands with spin–orbit coupling, as our own script fitted them to its levels and r²SCAN's", "program": "The DFT code and BoltzTraP2 26.3.1", "known_error": "In our tests on 16 doped crystals with gaps under 1 eV in r²SCAN, it missed 66 measured coefficients by 20 μV/K in the median, and nine in ten by under 70. Our checks add no k-points between the lines that a note describes, so a value can occasionally be off by several times what they show, above all where many bands cross near an edge, as in a supercell."}, "notes": ["Each mass is that of one parabolic band with as many electrons and the same conductivity or Seebeck coefficient.", "While one sign of carrier conducts, the coefficient depends on how the relaxation time changes with energy, and not on its length. The second set of values has scattering in proportion to the density of states, which in doped crystals missed measurements by more, nearly always falling short, and sometimes had the wrong sign.", "The highest power factor is sought among the dopings of 10¹⁷ to 10²¹ per cm³ that give the coefficient the carriers' own sign, and leave the Fermi level within 0.5 eV of the gap.", "Doping only moves the Fermi level in the static crystal's bands, which is crude at 10²¹ per cm³. Phonon drag and polarons are left out, and whether the crystal can be so doped or so heated isn't calculated."], "caution": "Some of these results are doubtful; see the notes after them.", "values": {"net_doping_per_cm3": [1e+18, 1e+19, 1e+20, 1e+21], "seebeck_coefficient_microvolt_per_K": {"300 K": [-520, -325, -160, -48], "600 K": [-634, -436, -247, -81], "900 K": [-679, -486, -290, -105]}, "seebeck_coefficient_with_scattering_by_density_of_states_microvolt_per_K": {"300 K": [-442, -246, -79, -40], "600 K": [-554, -357, -175, -77], "900 K": [-612, -429, -240, -97]}, "seebeck_coefficient_by_axis_microvolt_per_K": {"a": {"300 K": [-533, -339, -173, -56], "600 K": [-651, -453, -263, -90], "900 K": [-696, -499, -303, -112]}, "b": {"300 K": [-494, -298, -124, 5], "600 K": [-580, -382, -189, -13], "900 K": [-614, -423, -227, -37]}, "c": {"300 K": [-495, -300, -130, 11], "600 K": [-585, -387, -195, -14], "900 K": [-594, -430, -235, -57]}}, "conductivity_over_relaxation_time_1e18_per_ohm_m_s": {"300 K": [0.046, 0.45, 4.2, 29], "600 K": [0.037, 0.37, 3.5, 28], "900 K": [0.032, 0.32, 3.1, 26]}, "conductivity_over_relaxation_time_by_axis_1e18_per_ohm_m_s": {"a": {"300 K": [0.091, 0.91, 8.8, 77], "600 K": [0.084, 0.84, 8.2, 74], "900 K": [0.078, 0.78, 7.7, 69]}, "b": {"300 K": [0.029, 0.29, 2.3, 6.5], "600 K": [0.017, 0.17, 1.5, 5.6], "900 K": [0.011, 0.11, 1.0, 4.8]}, "c": {"300 K": [0.017, 0.17, 1.3, 4.2], "600 K": [0.01, 0.1, 0.89, 3.6], "900 K": [0.007, 0.068, 0.62, 3.1]}}, "undoped_seebeck_coefficient_microvolt_per_K": {"600 K": 97, "900 K": 65}, "undoped_seebeck_coefficient_with_scattering_by_density_of_states_microvolt_per_K": {"600 K": 701, "900 K": 485}, "undoped_seebeck_coefficient_by_axis_microvolt_per_K": {"a": {"600 K": -658, "900 K": -464}, "b": {"600 K": 258, "900 K": 276}, "c": {"600 K": 926, "900 K": 688}}, "undoped_conductivity_over_relaxation_time_1e18_per_ohm_m_s": {"600 K": 3.2e-05, "900 K": 0.0032}, "undoped_conductivity_over_relaxation_time_by_axis_1e18_per_ohm_m_s": {"a": {"600 K": 4.4e-05, "900 K": 0.0047}, "b": {"600 K": 1.7e-05, "900 K": 0.0015}, "c": {"600 K": 3.6e-05, "900 K": 0.0035}}, "undoped_carriers_of_each_sign_per_cm3": {"600 K": 380000000000000.0, "900 K": 4.4e+16}, "fermi_level_above_the_conduction_band_bottom_eV": {"300 K": [-0.09, -0.03, 0.05, 0.2], "600 K": [-0.25, -0.13, 0.0, 0.2], "900 K": [-0.43, -0.25, -0.06, 0.18]}, "conductivity_mass_in_electron_masses": {"300 K": [0.62, 0.62, 0.68, 0.96], "600 K": [0.76, 0.77, 0.8, 1.0], "900 K": [0.88, 0.89, 0.91, 1.1]}, "seebeck_mass_in_electron_masses": {"300 K": [1.2, 1.2, 1.4, 1.6], "600 K": [1.5, 1.5, 1.5, 1.4], "900 K": [1.5, 1.5, 1.5, 1.3]}, "highest_power_factor_over_relaxation_time_1e10_W_per_m_K2_s": {"300 K": 12, "600 K": 27, "900 K": 36}, "doping_at_that_power_factor_per_cm3": {"300 K": 3e+20, "600 K": 3e+20, "900 K": 4e+20}, "seebeck_coefficient_at_that_power_factor_microvolt_per_K": {"300 K": -112, "600 K": -158, "900 K": -174}, "gap_of_these_bands_eV": 1.24}, "structure": {"cell": {"a": 3.7, "b": 14.892, "c": 10.46}, "sites": [["Zr", "4a", 0, 0.1506, 0], ["Ge", "4a", 0, 0.2769, 0.2042], ["Se", "4a", 0, 0.1158, 0.7324], ["Se", "4a", 0, 0.2228, 0.4255], ["Se", "4a", 0, 0.4842, 0.4804], ["S", "4a", 0, 0.4042, 0.6603]], "relaxed_in": "r²SCAN+rVV10", "starting_structure": "a calculated one from the Open Quantum Materials Database"}, "ground_state": {"method": "r²SCAN+rVV10", "program": "dft", "energy_above_hull_meV_per_atom": 52, "magnetic_order": "none"}, "notes_on_the_results": {"notes": ["The bands are r²SCAN's, corrected by a fit to HSE06's own levels at 39 k-points. Near the edges the fit misses a point that is left out of it by about 2 meV, on average.", "The bands have a gap of 1.24 eV, against a gap of 0.88 eV in r²SCAN with spin–orbit coupling.", "Within 0.3 eV of their bottom, the conduction bands have minima at the zone-boundary point k = (0, 0, 0.5) (one valley, shared by 2 bands) and at the zone-boundary point k = (0, 1, 0) (one valley, 0.07 eV higher). Here k is in the reciprocal axes of the conventional cell. Valleys with a barrier of under 15 meV between them count as one. Where two bands cross, the interpolation can make the crossing look like a valley.", "The sums count the calculated bands' states within 1.2 eV of the band edges, with BoltzTraP2's limit on the Fermi function's argument (fd._FD_XMAX) set to 60. For the second set, our script finds the mean squared velocity at each energy in bins of 0.005 meV, on up to eight randomly shifted k-meshes.", "BoltzTraP2 interpolated the bands from 404 k-points that symmetry leaves distinct, and misses further points near the edges by about 1 meV. The crystal's lattice planes lie up to 10.5 Å apart, so each k-point near a band edge was put on a line of 12 across the zone, at right angles to those planes. As a check, the sums were repeated with lines of half as many, and with a Fourier series that is smoother from one line to the next, each time with other random shifts. That changes the given tables of Seebeck coefficients and conductivities by 3% or less, with a coefficient's size taken as at least 86 μV/K and at most 500.", "At 900 K and light doping, the undoped crystal's own electrons and holes shrink the second set's values. Those values then hang on the gap.", "The undoped values hang on the gap, and the coefficient above all on the assumption that electrons and holes have the same relaxation time. At 600 and 900 K they hold only for a perfect crystal, since a real one's defects can outnumber so few carriers. At 300 K so few carriers cross the gap that they aren't given.", "The values without an axis are for grains of all orientations side by side. It can conduct under 5% as well along c as it does at best, so the coefficient there is of little use, and a few carriers of the other sign can set it.", "The remaining notes are on the crystal's structure and ground state.", "At its size, the gap in r²SCAN+rVV10 is typically 20 to 40% too narrow, by our tests, and can be under half the real one."]}, "run_times": {"this_property": ["r²SCAN single point, 2 runs (12 atoms): 24 s (48 k-points) and 40 s (144 k-points) on 4 vCPUs (Intel Xeon).", "r²SCAN single point with band energies (12 atoms, 96 k-points, bands at 100 k-points): 27 s on 16 vCPUs (Intel Xeon).", "r²SCAN single point with band energies (12 atoms, 96 k-points, bands at 8 k-points): 39 s on 4 vCPUs (Intel Xeon).", "r²SCAN+SOC single point with band energies, 7 runs (12 atoms, 80 k-points): from 18 s (bands at 9 k-points) to 82 s (bands at 66 k-points) on 16 vCPUs, summing to 6.7 min.", "Gaussian-process model of a hybrid's correction to the bands, 3 runs: 1 to 2 s each on 4 vCPUs (AMD EPYC), summing to 5 s.", "HSE06+SOC single point with band energies, 3 runs (12 atoms, 20 k-points, light settings): from 2.8 min to 4.1 min (both of those: bands at 9 k-points) on 32 vCPUs (Intel Xeon), summing to 11 min.", "r²SCAN+SOC single point with band energies, 2 runs (12 atoms, 80 k-points, bands at 86 k-points): 2.2 to 2.8 min each on 16 vCPUs (Intel Xeon).", "BoltzTraP2, band interpolation and Boltzmann transport, 3 runs (12 atoms, 18 bands): from 16 s (404 irreducible k-points) to 23 s (332 irreducible k-points) on 4 vCPUs (AMD EPYC), summing to 56 s.", "BoltzTraP2, band interpolation and search for valleys (12 atoms, 18 bands, 238 irreducible k-points): 4 s on 4 vCPUs (AMD EPYC).", "Together these used 9.1 vCPU-hours."]}}